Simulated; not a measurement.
{"formula": "Sr9Pb3N2", "space_group": "P-3m1", "property": "electric field gradients and quadrupole couplings", "method": {"name": "r²SCAN", "program": "dft", "known_error": "In our tests on 74 crystals, none a known magnet or with a U, 83 quadrupole couplings lay typically 10% from the measured ones, but small ones can be far off, and in four salts with nearly degenerate d orbitals Fe's Mössbauer splittings were mostly 1.6 to 3 times too large."}, "notes": ["The gradients are for atoms at rest. Vzz is the tensor's principal value of largest size. A coupling is the size of eQVzz/h, for the isotope's tabulated quadrupole moment Q (Stone, IAEA, INDC(NDS)-0833, 2021). A site's number counts its element's sites in the structure's order.", "Spin–orbit coupling is left out, which can move the gradients at and beside Pb. In our tests it moved some heavy elements' by next to nothing, and Bi's in Bi₂Se₃ by over half.", "The gradients are those of the magnetic state, whose order, uneven filling of the orbitals or slight distortion can give a site a gradient or an asymmetry that the structure's symmetry forbids. Where it makes a site's atoms differ, the largest is given. An NQR line leaves out the hyperfine field of that order, which would split it.", "The remaining notes are on the crystal's structure and ground state.", "r²SCAN can give a metal moments that are too large, or that the real one lacks, and can choose the wrong order."], "values": {"sites": {"Sr1": {"Vzz_1e21_V_per_m2": -14.6, "asymmetry": 0.04, "isotope": "87Sr", "quadrupole_coupling_size_MHz": 108, "highest_NQR_line_MHz": 17.9}, "Sr2": {"Vzz_1e21_V_per_m2": -5.85, "asymmetry": 0.03, "isotope": "87Sr", "quadrupole_coupling_size_MHz": 43.2, "highest_NQR_line_MHz": 7.19}, "Pb1": {"Vzz_1e21_V_per_m2": 2.87, "asymmetry": 0.0}, "Pb2": {"Vzz_1e21_V_per_m2": null}, "N": {"Vzz_1e21_V_per_m2": 0.16, "asymmetry": 0.0, "Vzz_axis": "along c", "isotope": "14N", "quadrupole_coupling_size_MHz": 0.079, "highest_NQR_line_MHz": 0.059}}}, "structure": {"cell": {"a": 7.481, "c": 9.189}, "sites": [["Sr", "3e", 0.5, 0, 0], ["Sr", "6i", 0.1749, 0.8251, 0.3213], ["Pb", "1a", 0, 0, 0], ["Pb", "2d", "1/3", "2/3", 0.6629], ["N", "2d", "1/3", "2/3", 0.1706]], "relaxed_in": "r²SCAN", "starting_structure": "a calculated one from the Alexandria database"}, "ground_state": {"method": "r²SCAN", "program": "dft", "energy_above_hull_meV_per_atom": 0, "magnetic_order": "ferromagnetic"}, "notes_on_the_results": {"notes": ["In 10²¹ V/m², Vzz comes out as −0.71 (asymmetry 0.00) at Pb2. That isn't given as a value, since it changes much with the k-points.", "By Löwdin's projections, N's p orbital along the axis of Vzz holds 1.40 electrons, and the two across it 1.41 each on average. These counts move charge from anions to cations, so they compare only between sites with like neighbours, and to about 0.03 electron. In our tests an imbalance of under 0.2 electron followed the gradient poorly.", "At Sr1, Sr2 and Pb1, a coarser mesh of k-points may change the gradient by up to a quarter, or by 0.04 × 10²¹ V/m² where it is small.", "We haven't compared a gradient at Pb1 with measurement, so the known error doesn't cover it.", "The remaining notes are on the crystal's structure and ground state.", "Spin–orbit coupling takes the ground state's density of states at the Fermi level from 0.47 to 0.34 per eV per atom."]}, "run_times": {"this_property": ["r²SCAN single point with electric field gradients, 2 runs (14 atoms, spin-polarised): 20 s (288 k-points) and 66 s (525 k-points) on 16 vCPUs.", "r²SCAN single point (14 atoms, 288 k-points, spin-polarised): 25 s on 16 vCPUs (AMD EPYC).", "Together these used 30 vCPU-minutes."]}}